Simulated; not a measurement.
{"formula": "LaSc2Mg3", "space_group": "P4/mmm", "property": "Bader charges", "method": {"name": "r²SCAN, with Bader's analysis of the density", "program": "our DFT code", "known_error": "In our tests on over 100 crystals, our DFT code's and VASP's mean charges of an element differed by 0.01 e in the median, and by about 0.3 e at most, in perchlorates, where our DFT code's match a calculation with all the electrons."}, "notes": ["A Bader charge is not an oxidation state: in a salt it's usually smaller, and in an alloy it also counts how the atoms share the space.", "Our own script averages the atoms' charges, and gives any maximum of the density on a bond between two like atoms of a non-metal or metalloid to those atoms.", "Electrons between the atoms, as in an electride, count as an atom's unless the density has a maximum there."], "caution": "The crystal's structure or ground state is in some doubt; see the notes after the results.", "structure": {"cell": {"a": 3.556, "c": 12.256}, "sites": [["La", "1a", 0, 0, 0], ["Sc", "2g", 0, 0, 0.3532], ["Mg", "1d", 0.5, 0.5, 0.5], ["Mg", "2h", 0.5, 0.5, 0.198]], "relaxed_in": "r²SCAN", "starting_structure": "a calculated one from the Alexandria database"}, "values": {"mean_charges_e": {"La": 0.47, "Sc": 0.84, "Mg": -0.72}, "mean_basin_volumes_Å3": {"La": 32.5, "Sc": 19.2, "Mg": 28.0}}, "ground_state": {"method": "r²SCAN", "program": "our DFT code", "energy_above_hull_meV_per_atom": 49, "magnetic_order": "antiferromagnetic"}, "notes_on_the_results": {"notes": ["The remaining notes are on the crystal's structure and ground state.", "DFT often gives a metal weak moments that the real one lacks, so this one's may not be real."]}, "run_times": {"this_property": ["Our DFT code, r²SCAN single point with Bader charges (12 atoms, 288 k-points, spin-polarised): 32 s on 16 vCPUs (AMD EPYC)."]}}